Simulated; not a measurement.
{"series": "Responses to fields and strains: Fluorite oxides with 2 W on cation sites and 1 cation vacancy, in a cell of 32 formula units, stress-free", "what_changes": "the host", "about": "These values are gathered from the members' own records, and the series may have further members that aren't given here. A pair of members is compared in the methods that have both. The methods disagree on it if two put it in opposite orders, each by more than any stated margin, and it's otherwise too close to tell if one is within that margin. Signs are counted likewise. A percentage is null where the mean size is within the margin. Agreement between methods doesn't show that they're right.", "quantities": [{"quantity": "the polar phase's mean static permittivity", "methods_and_checks": ["DFT, for one domain at 0 K, from structures that the learned potential PET-MAD proposed. Each functional has its own relaxations. Against measurements, the static permittivity of stress-free cells in r²SCAN+rVV10 had errors of −31 to +145% (8 values) in HfO2 and its alloys and −11 to +27% (6 values) in ZrO2 and its alloys."], "members": [{"member": "Hf0.5Zr0.5O2", "r²SCAN+rVV10": 24.1, "r²SCAN": 25.7, "PBEsol": 25.2, "LDA": 23.3, "HSE06": 25.1}, {"member": "HfO2", "r²SCAN+rVV10": 22.4, "r²SCAN": 24.0, "PBEsol": 23.6, "LDA": 21.9, "HSE06": 23.8}], "agreement": {"margin": 0.2, "all methods": {"on_each_member's_sign": {"agree": 2, "disagree": 0}, "on_each_pair's_order": {"agree": 1, "disagree": 0}}, "r²SCAN against r²SCAN+rVV10": {"on_each_member's_sign": {"agree": 2, "disagree": 0}, "on_each_pair's_order": {"agree": 1, "disagree": 0}, "mean_difference": 1.6, "mean_absolute_difference_as_percent_of_the_mean_size": 6.9, "mean_absolute_difference_in_changes_between_members_as_percent_of_their_mean_size": 0.0}, "PBEsol against r²SCAN+rVV10": {"on_each_member's_sign": {"agree": 2, "disagree": 0}, "on_each_pair's_order": {"agree": 1, "disagree": 0}, "mean_difference": 1.15, "mean_absolute_difference_as_percent_of_the_mean_size": 4.9, "mean_absolute_difference_in_changes_between_members_as_percent_of_their_mean_size": 5.9}, "LDA against r²SCAN+rVV10": {"on_each_member's_sign": {"agree": 2, "disagree": 0}, "on_each_pair's_order": {"agree": 1, "disagree": 0}, "mean_difference": -0.65, "mean_absolute_difference_as_percent_of_the_mean_size": 2.8, "mean_absolute_difference_in_changes_between_members_as_percent_of_their_mean_size": 17.6}, "HSE06 against r²SCAN+rVV10": {"on_each_member's_sign": {"agree": 2, "disagree": 0}, "on_each_pair's_order": {"agree": 1, "disagree": 0}, "mean_difference": 1.2, "mean_absolute_difference_as_percent_of_the_mean_size": 5.2, "mean_absolute_difference_in_changes_between_members_as_percent_of_their_mean_size": 23.5}}}, {"quantity": "the polar phase's e33, in C/m²", "methods_and_checks": ["DFT, for one domain at 0 K, from structures that the learned potential PET-MAD proposed. Each functional has its own relaxations. Signs are for an axis along the polarisation, as counted from the fluorite structure. This quantity wasn't checked against measurements in HfO2 or ZrO2."], "members": [{"member": "Hf0.5Zr0.5O2", "r²SCAN+rVV10": -1.71, "r²SCAN": -1.84, "PBEsol": -1.51, "LDA": -1.53, "HSE06": -1.88}, {"member": "HfO2", "r²SCAN+rVV10": -1.59, "r²SCAN": -1.87, "PBEsol": -1.44, "LDA": -1.41, "HSE06": -2.13}], "agreement": {"margin": 0.015, "all methods": {"on_each_member's_sign": {"agree": 2, "disagree": 0}, "on_each_pair's_order": {"agree": 0, "disagree": 1}}, "r²SCAN against r²SCAN+rVV10": {"on_each_member's_sign": {"agree": 2, "disagree": 0}, "on_each_pair's_order": {"agree": 0, "disagree": 1}, "mean_difference": -0.205, "mean_absolute_difference_as_percent_of_the_mean_size": 12.4, "mean_absolute_difference_in_changes_between_members_as_percent_of_their_mean_size": 125.0}, "PBEsol against r²SCAN+rVV10": {"on_each_member's_sign": {"agree": 2, "disagree": 0}, "on_each_pair's_order": {"agree": 1, "disagree": 0}, "mean_difference": 0.175, "mean_absolute_difference_as_percent_of_the_mean_size": 10.6, "mean_absolute_difference_in_changes_between_members_as_percent_of_their_mean_size": 41.7}, "LDA against r²SCAN+rVV10": {"on_each_member's_sign": {"agree": 2, "disagree": 0}, "on_each_pair's_order": {"agree": 1, "disagree": 0}, "mean_difference": 0.18, "mean_absolute_difference_as_percent_of_the_mean_size": 10.9, "mean_absolute_difference_in_changes_between_members_as_percent_of_their_mean_size": 0.0}, "HSE06 against r²SCAN+rVV10": {"on_each_member's_sign": {"agree": 2, "disagree": 0}, "on_each_pair's_order": {"agree": 0, "disagree": 1}, "mean_difference": -0.355, "mean_absolute_difference_as_percent_of_the_mean_size": 21.5, "mean_absolute_difference_in_changes_between_members_as_percent_of_their_mean_size": 308.3}}}, {"quantity": "the polar phase's d33 with its plane clamped, in pm/V", "methods_and_checks": ["DFT, for one domain at 0 K, from structures that the learned potential PET-MAD proposed. Each functional has its own relaxations. Signs are for an axis along the polarisation, as counted from the fluorite structure. This quantity wasn't checked against measurements in HfO2 or ZrO2."], "members": [{"member": "Hf0.5Zr0.5O2", "r²SCAN+rVV10": -5.18, "r²SCAN": -5.85, "PBEsol": -4.67, "LDA": -4.46, "HSE06": -5.95}, {"member": "HfO2", "r²SCAN+rVV10": -4.58, "r²SCAN": -5.89, "PBEsol": -4.3, "LDA": -3.96, "HSE06": -7.09}], "agreement": {"margin": 0.05, "all methods": {"on_each_member's_sign": {"agree": 2, "disagree": 0}, "on_each_pair's_order": {"agree": 0, "disagree": 1}}, "r²SCAN against r²SCAN+rVV10": {"on_each_member's_sign": {"agree": 2, "disagree": 0}, "on_each_pair's_order": {"agree": 0, "disagree": 0, "too_close_to_tell": 1}, "mean_difference": -0.99, "mean_absolute_difference_as_percent_of_the_mean_size": 20.3, "mean_absolute_difference_in_changes_between_members_as_percent_of_their_mean_size": 106.7}, "PBEsol against r²SCAN+rVV10": {"on_each_member's_sign": {"agree": 2, "disagree": 0}, "on_each_pair's_order": {"agree": 1, "disagree": 0}, "mean_difference": 0.395, "mean_absolute_difference_as_percent_of_the_mean_size": 8.1, "mean_absolute_difference_in_changes_between_members_as_percent_of_their_mean_size": 38.3}, "LDA against r²SCAN+rVV10": {"on_each_member's_sign": {"agree": 2, "disagree": 0}, "on_each_pair's_order": {"agree": 1, "disagree": 0}, "mean_difference": 0.67, "mean_absolute_difference_as_percent_of_the_mean_size": 13.7, "mean_absolute_difference_in_changes_between_members_as_percent_of_their_mean_size": 16.7}, "HSE06 against r²SCAN+rVV10": {"on_each_member's_sign": {"agree": 2, "disagree": 0}, "on_each_pair's_order": {"agree": 0, "disagree": 1}, "mean_difference": -1.64, "mean_absolute_difference_as_percent_of_the_mean_size": 33.6, "mean_absolute_difference_in_changes_between_members_as_percent_of_their_mean_size": 290.0}}}, {"quantity": "the tetragonal phase's mean static permittivity", "methods_and_checks": ["DFT, for one domain at 0 K, from structures that the learned potential PET-MAD proposed. Each functional has its own relaxations. Against measurements, the static permittivity of stress-free cells in r²SCAN+rVV10 had errors of −31 to +145% (8 values) in HfO2 and its alloys and −11 to +27% (6 values) in ZrO2 and its alloys."], "members": [{"member": "Hf0.5Zr0.5O2", "note": "In every method the tetragonal cell has distorted with the cell's own period, and only 45 to 62% of the Hf and Zr that could have eight bonds keep them. That can halve its permittivity.", "r²SCAN+rVV10": 37.7, "r²SCAN": 44.9, "PBEsol": 33.3, "LDA": 36.9, "HSE06": 33.3}, {"member": "HfO2", "note": "In every method the tetragonal cell has distorted with the cell's own period, and only 38 to 41% of the Hf and Zr that could have eight bonds keep them. That can halve its permittivity. In r²SCAN+rVV10 the tetragonal cell would deform if it were wholly free, so its permittivity is only that of a held cell. The other methods weren't tested for that.", "LDA": 31.9}]}, {"quantity": "the monoclinic phase's mean static permittivity", "methods_and_checks": ["DFT, for one domain at 0 K, from structures that the learned potential PET-MAD proposed. Each functional has its own relaxations. Against measurements, the static permittivity of stress-free cells in r²SCAN+rVV10 had errors of −31 to +145% (8 values) in HfO2 and its alloys and −11 to +27% (6 values) in ZrO2 and its alloys."], "members": [{"member": "Hf0.5Zr0.5O2", "r²SCAN+rVV10": 19.6, "r²SCAN": 20.1, "PBEsol": 20.6, "LDA": 19.4, "HSE06": 19.4}, {"member": "HfO2", "r²SCAN+rVV10": 18.1, "r²SCAN": 18.5, "PBEsol": 19.1, "LDA": 18.2, "HSE06": 17.8}], "agreement": {"margin": 0.2, "all methods": {"on_each_member's_sign": {"agree": 2, "disagree": 0}, "on_each_pair's_order": {"agree": 1, "disagree": 0}}, "r²SCAN against r²SCAN+rVV10": {"on_each_member's_sign": {"agree": 2, "disagree": 0}, "on_each_pair's_order": {"agree": 1, "disagree": 0}, "mean_difference": 0.45, "mean_absolute_difference_as_percent_of_the_mean_size": 2.4, "mean_absolute_difference_in_changes_between_members_as_percent_of_their_mean_size": 6.7}, "PBEsol against r²SCAN+rVV10": {"on_each_member's_sign": {"agree": 2, "disagree": 0}, "on_each_pair's_order": {"agree": 1, "disagree": 0}, "mean_difference": 1.0, "mean_absolute_difference_as_percent_of_the_mean_size": 5.3, "mean_absolute_difference_in_changes_between_members_as_percent_of_their_mean_size": 0.0}, "LDA against r²SCAN+rVV10": {"on_each_member's_sign": {"agree": 2, "disagree": 0}, "on_each_pair's_order": {"agree": 1, "disagree": 0}, "mean_difference": -0.05, "mean_absolute_difference_as_percent_of_the_mean_size": 0.8, "mean_absolute_difference_in_changes_between_members_as_percent_of_their_mean_size": 20.0}, "HSE06 against r²SCAN+rVV10": {"on_each_member's_sign": {"agree": 2, "disagree": 0}, "on_each_pair's_order": {"agree": 1, "disagree": 0}, "mean_difference": -0.25, "mean_absolute_difference_as_percent_of_the_mean_size": 1.3, "mean_absolute_difference_in_changes_between_members_as_percent_of_their_mean_size": 6.7}}}]}